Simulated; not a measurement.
{"formula": "MnAlF5", "space_group": "Immm", "property": "altermagnetism and spin splitting", "method": {"name": "r²SCAN+U (U = 1.7 eV on Mn)", "program": "dft", "known_error": "Its classing of a given order agreed with a second analysis for all 137 antiferromagnets in our tests, so it is as sure as the calculated order and structure."}, "notes": ["The remaining notes are on the crystal's structure and ground state.", "In our tests on five chlorides and bromides, the gap in r²SCAN with a U was up to 1.5 eV too narrow. We have tested no fluoride, whose gap may be several eV too narrow.", "r²SCAN+U can choose the wrong magnetic order, or give one to a crystal that really has none."], "structure": {"cell": {"a": 3.593, "b": 6.26, "c": 7.597}, "sites": [["Mn", "2a", 0, 0, 0], ["Al", "2c", 0.5, 0.5, 0], ["F", "2d", 0.5, 0, 0.5], ["F", "4h", 0, 0.2909, 0.5], ["F", "4i", 0, 0, 0.266]], "relaxed_in": "r²SCAN+U (U = 1.7 eV on Mn)", "starting_structure": "a calculated one from the Alexandria database"}, "values": {"is_altermagnet": false, "largest_spin_moment_within_a_sphere_μB": 4.18}, "measured": ["Measured on MnAlF5 (phase not stated): ordered moment 4.05 μB (for Mn, 1.2 K)."], "ground_state": {"method": "r²SCAN+U", "program": "dft", "energy_above_hull_meV_per_atom": 14, "magnetic_order": "antiferromagnetic"}, "notes_on_the_results": {"notes": ["In the calculated order, spins are opposed in all of the Mn–Mn pairs at 3.59 Å. The real crystal's pattern can be another.", "It isn't an altermagnet, since a translation takes one spin's atoms to the other's, which makes the two spins' bands the same at every k-point. None of the orders that were searched is one."]}}